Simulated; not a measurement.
{"formula": "Ag4F3", "space_group": "Amm2", "property": "optical response and colour of a metal", "method": {"name": "r²SCAN", "program": "dft", "known_error": "In our tests on 21 metals, its reflectance near 633 nm missed the measured one by 4 percentage points in the median, but by 19 to 28 in copper, TiN and AuAl₂, and in an earlier test by 38 in VN."}, "notes": ["The spectrum is that of independent particles, without local fields or spin–orbit coupling. The free electrons' damping isn't calculated, but taken as 0.1 eV. The transitions between bands are smeared by 0.1 eV, and their lifetimes, which would smooth peaks and dips, are left out.", "A reflectance is a flat surface's at normal incidence, and the colour is that of its mirror reflection in daylight. They and ε are means over polarisations. The film is free-standing and has that mean ε, and the sunlight is AM1.5G. The sphere is far smaller than the wavelength, and a value for a range is a mean over photon energy.", "r²SCAN puts the filled d bands of Ag too high, so any transitions from them begin too low, in a true metal by some tenths of an eV.", "The lowest plasmon is taken as the first energy at which ε₁ rises through zero with an ε₂ under 2, or under 5 if that zero is sharp. The strongest peak of energy loss can lie far higher."], "caution": "The crystal's structure or ground state is in some doubt; see the notes after the results.", "values": {"unscreened_plasma_energy_of_free_electrons_eV": 2.83, "least_unscreened_plasma_energy_over_polarisations_eV": 0.39, "polarisation_of_plasmon_and_onset": "along b", "lowest_plasmon_eV": 2.02, "interband_onset_eV": null, "width_of_clear_window_above_plasmon_eV": 0.0, "reflectance_percent": {"450 nm": 19, "550 nm": 17, "633 nm": 30, "650 nm": 31}, "permittivity_at_633_nm": {"ε1": 1.7, "ε2": 3.7}, "interband_ε2": {"0.5 eV": 5.6, "0.75 eV": 2.5, "1 eV": 3.1, "1.25 eV": 1.7, "1.5 eV": 3.4, "2 eV": 3.3, "3 eV": 3.7, "5 eV": 2.5}, "colour_CIELAB": {"L*": 51, "a*": 14, "b*": 2, "C*": 14}, "sunlight_absorbed_by_an_opaque_piece_percent": 66, "daylight_through_a_10_nm_film_percent": 73, "width_of_hyperbolic_range_eV": 1.13, "absorption_of_a_small_sphere_in_water_um2_per_um3": {"400 to 700 nm": 18, "700 to 1350 nm": 18}, "mean_interband_ε2_from_800_to_2500_nm": 2.9}, "structure": {"cell": {"a": 3.353, "b": 3.105, "c": 19.534}, "sites": [["Ag", "2a", 0, 0, 0], ["Ag", "2a", 0, 0, 0.2549], ["Ag", "2b", 0.5, 0, 0.4135], ["Ag", "2b", 0.5, 0, 0.5882], ["F", "2a", 0, 0, 0.1303], ["F", "2a", 0, 0, 0.8615], ["F", "2b", 0.5, 0, 0.7336]], "relaxed_in": "r²SCAN", "starting_structure": "a calculated one from the Alexandria database"}, "ground_state": {"method": "r²SCAN", "program": "dft", "energy_above_hull_meV_per_atom": 72, "magnetic_order": "none", "kind_of_order_is_decided_in_this_method": false}, "notes_on_the_results": {"notes": ["The free electrons' plasma energy is 2.83 eV (3.1 along a, 3.7 along b and 0.4 along c). The plasmon is given for light polarised along b, where the crystal conducts best. With the transitions between bands, the lowest plasmon lies at 2.02 eV, where that polarisation's ε₁ rises through zero and ε₂, with the free electrons' part, is 1.3. By axis, the lowest plasmons are: 1.25 eV along a, 2.02 eV along b and none under 8 eV along c.", "Up to 8 eV, the mean ε₂ of the transitions between bands has local peaks of 4.9 at 1.7 eV and 4.0 at 3.6 eV. For light polarised along b, the ε₂ of the transitions between bands is already over 1 at 0.3 eV, the lowest energy that is looked at, so no onset is given. But it falls under 1 higher up. Counting only energies below 5 eV, it stays there longest from 2.07 eV, and that stretch ends at 2.31 eV. It is over 1 at the plasmon, so no clear window, in which it would stay under 1, opens there.", "At 633 nm, by axis, ε is −1.7 + 6.0i along a, −0.35 + 1.6i along b and 7.3 + 3.6i along c. Depending on the polarisation, it reflects 41% along a, 24% along b and 24% along c, a contrast of 17 points.", "Between 0.5 and 5 eV, a small sphere of it in water absorbs with its most prominent peak at 1.68 eV, where its cross-section for each volume is 25 μm² per μm³ and ε is −2.2 + 2.2i for the polarisation that absorbs most. By 5 eV that cross-section has risen further, to 33. The sphere's plasmon needs ε₁ near −3.5 and a small ε₂.", "From 0.3 eV, the lowest energy that is looked at, to 1.43 eV the crystal is hyperbolic: ε₁ is negative for one polarisation and positive for another, and in both larger in size than ε₂. The loss matters least at 0.68 eV, where ε is −19 + 6.8i along a, −28 + 8.0i along b and 7.5 + 0.93i along c. Its upper end is set by the negative ε₁, and just beyond it ε is −2.6 + 2.7i along b.", "The remaining notes are on the crystal's structure and ground state.", "Another structure of this formula, one from our own calculations in space group Cm, lies 67 meV per atom below the crystal."]}, "run_times": {"this_property": ["r²SCAN single point with independent-particle optics (7 atoms, 630 k-points, 315-point k-mesh for the optics, 81 bands, k·p interpolation between the k-points): 66 s on 4 vCPUs (AMD EPYC)."]}}